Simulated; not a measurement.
{"formula": "C10H11Cl2N3Pd", "space_group": "P-1", "property": "spin–orbit splittings at the band edges", "method": {"name": "r²SCAN with spin–orbit coupling", "program": "dft", "known_error": "In our tests on 11 semiconductors with no atom heavier than tellurium, r²SCAN's split-off energies were typically 5% under the measured ones (in Carrier and Wei, arXiv:cond-mat/0403409), while its gaps are usually too narrow, and its spin splittings have had only one test against measurement (Sakano et al., arXiv:1205.3005)."}, "notes": ["The bands, and so the gap, were made self-consistent with spin–orbit coupling, with no atom moved.", "The crystal has an inversion, which with time reversal keeps every level twofold, so no band's spins are split.", "Coordinates of k are in the reciprocal axes of the conventional cell.", "The remaining notes are on the crystal's structure and ground state.", "In a crystal of molecules, the gap in r²SCAN+rVV10 was typically 35 to 45% narrower than by G₀W₀ in our tests."], "caution": "The crystal's structure or ground state is in some doubt; see the notes after the results.", "structure": {"cell": {"a": 7.939, "b": 8.574, "c": 9.075, "alpha": 103.38, "beta": 98.49, "gamma": 97.65}, "sites": [["Pd", "2i", 0.2273, 0.0048, 0.4226], ["C", "2i", 0.0987, 0.324, 0.3747], ["C", "2i", 0.1286, 0.2548, 0.0938], ["C", "2i", 0.186, 0.1315, 0.0029], ["C", "2i", 0.193, 0.0802, 0.2352], ["C", "2i", 0.2519, 0.3644, 0.5035], ["C", "2i", 0.3021, 0.8823, 0.0405], ["C", "2i", 0.3099, 0.524, 0.5889], ["C", "2i", 0.4482, 0.5589, 0.7108], ["C", "2i", 0.4669, 0.2764, 0.6493], ["C", "2i", 0.4716, 0.5675, 0.2592], ["N", "2i", 0.1348, 0.221, 0.2356], ["N", "2i", 0.2259, 0.026, 0.0922], ["N", "2i", 0.3288, 0.2421, 0.5351], ["H", "2i", -0.012, 0.2594, 0.4084], ["H", "2i", 0.0663, 0.4357, 0.349], ["H", "2i", 0.0807, 0.3596, 0.0693], ["H", "2i", 0.1982, 0.1069, 0.8832], ["H", "2i", 0.2417, 0.7842, 0.0829], ["H", "2i", 0.2494, 0.6206, 0.5575], ["H", "2i", 0.2789, 0.8496, 0.9151], ["H", "2i", 0.36, 0.5473, 0.1686], ["H", "2i", 0.441, 0.9091, 0.0861], ["H", "2i", 0.4943, 0.6837, 0.7778], ["H", "2i", 0.4725, 0.8254, 0.334], ["Cl", "2i", 0.0818, 0.742, 0.2964], ["Cl", "2i", 0.2944, 0.9283, 0.6573]], "relaxed_in": "r²SCAN+rVV10", "starting_structure": "a measured one from the Crystallography Open Database"}, "values": {"r²SCAN_gap_without_the_coupling_eV": 2.98, "r²SCAN_gap_with_the_coupling_eV": 2.96, "valence_top_at": "zone-boundary point k = (0.5, 0.5, −0.5)", "conduction_bottom_at": "zone-boundary point k = (0, 0.5, −0.5)", "valence_spin_splitting_meV": 0, "valence_spin_splitting_coefficient_α_eV_Å": 0, "conduction_spin_splitting_meV": 0, "conduction_spin_splitting_coefficient_α_eV_Å": 0}, "ground_state": {"method": "r²SCAN+rVV10", "program": "dft", "energy_above_hull_meV_per_atom": 239, "magnetic_order": "none"}, "notes_on_the_results": {"notes": ["Without the coupling, neither edge is a threefold level that lies clear of the other bands, so no split-off energy is given.", "The remaining notes are on the crystal's structure and ground state.", "Its volume ends 6% smaller and its cell's a ends 6% shorter than in the measured structure from which it began. The calculation leaves out thermal and zero-point expansion."]}, "run_times": {"this_property": ["r²SCAN single point, 2 runs (54 atoms): 8 s (18 k-points) and 50 s (80 k-points) on 16 vCPUs.", "r²SCAN single point with band energies, 3 runs (54 atoms, 18 k-points): from 21 s (bands at 15 k-points) to 99 s (bands at 107 k-points) on 16 vCPUs (Intel Xeon), summing to 2.6 min.", "r²SCAN+SOC single point with band energies (54 atoms, 18 k-points, with a search for the band edges over many further k-points): 37 s on 16 vCPUs (Intel Xeon).", "Together these used 66 vCPU-minutes."]}}